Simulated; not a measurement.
{"formula": "Ba2BiGa11O20", "space_group": "Cm", "property": "Bader charges", "method": {"name": "r²SCAN, with Bader's analysis of the density", "program": "our DFT code", "known_error": "In our tests on over 100 crystals, our DFT code's and VASP's mean charges of an element differed by 0.01 e in the median, and by about 0.3 e at most, in perchlorates, where our DFT code's match a calculation with all the electrons."}, "notes": ["Sites are numbered by element in the order of the structure's list, and are given only where an element's atoms differ by 0.05 e or more.", "A Bader charge is not an oxidation state: in a salt it's usually smaller, and in an alloy it also counts how the atoms share the space.", "Our own script averages the atoms' charges, and gives any maximum of the density on a bond between two like atoms of a non-metal or metalloid to those atoms.", "The values leave out spin–orbit coupling.", "The remaining notes are on the crystal's structure and ground state.", "With spin–orbit coupling a gap in r²SCAN is usually too narrow, so it needn't be nearer the real one than the gap without."], "caution": "The crystal's structure or ground state is in some doubt; see the notes after the results.", "values": {"mean_charges_e": {"Ba": 1.65, "Bi": 1.97, "Ga": 1.95, "O": -1.34}, "charges_of_unlike_sites_e": {"Ga1": 2.01, "Ga2": 1.92, "Ga3": 1.93, "Ga4": 2.02, "Ga5": 1.93, "Ga6": 1.93, "O1": -1.36, "O2": -1.36, "O3": -1.31, "O4": -1.35, "O5": -1.35, "O6": -1.3, "O7": -1.36, "O8": -1.33, "O9": -1.33, "O10": -1.34, "O11": -1.34, "O12": -1.34}, "mean_basin_volumes_Å3": {"Ba": 24.4, "Bi": 20.8, "Ga": 8.3, "O": 14.3}}, "structure": {"cell": {"a": 15.676, "b": 11.733, "c": 5.117, "beta": 107.85}, "sites": [["Ba", "2a", -0.0015, 0, 0.0011], ["Ba", "2a", 0.2834, 0, 0.2497], ["Bi", "2a", 0.5721, 0, 0.6079], ["Ga", "2a", 0.7787, 0, 0.2637], ["Ga", "4b", 0.1376, 0.1376, 0.5957], ["Ga", "4b", 0.1493, 0.287, 0.0948], ["Ga", "4b", 0.2831, 0.3648, 0.7538], ["Ga", "4b", 0.4202, 0.2889, 0.4097], ["Ga", "4b", 0.4309, 0.1378, 0.9078], ["O", "2a", 0.1896, 0, 0.7205], ["O", "2a", 0.3872, 0, 0.7642], ["O", "2a", 0.7068, 0, 0.8669], ["O", "2a", 0.8423, 0, 0.6499], ["O", "4b", 0.0211, 0.133, 0.5879], ["O", "4b", 0.0479, 0.3679, 0.8837], ["O", "4b", 0.138, 0.1471, 0.2362], ["O", "4b", 0.2039, 0.2492, 0.8313], ["O", "4b", 0.2044, 0.3822, 0.3748], ["O", "4b", 0.3492, 0.3821, 0.1419], ["O", "4b", 0.3672, 0.2525, 0.6812], ["O", "4b", 0.4325, 0.1481, 0.2639]], "relaxed_in": "r²SCAN", "starting_structure": "a calculated one from the Materials Project"}, "ground_state": {"method": "r²SCAN", "program": "our DFT code", "energy_above_hull_meV_per_atom": 7, "magnetic_order": "none"}, "notes_on_the_results": {"notes": ["The remaining notes are on the crystal's structure and ground state.", "The ground state's band edges weren't searched for again with spin–orbit coupling, so its gap with that may be too wide.", "Without spin–orbit coupling, a wide gap in r²SCAN of an oxide of Bi is typically within about 10% of the measured edge of absorption."]}, "run_times": {"this_property": ["Our DFT code, r²SCAN single point with Bader charges (34 atoms, 96 k-points): 44 s on 16 vCPUs (AMD EPYC)."]}}